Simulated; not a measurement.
{"formula": "RbCl2F8", "space_group": "C2/m", "property": "Bader charges", "method": {"name": "r²SCAN, with Bader's analysis of the density", "program": "our DFT code", "known_error": "In our tests on over 100 crystals, our DFT code's and VASP's mean charges of an element differed by 0.01 e in the median, and by about 0.3 e at most, in perchlorates, where our DFT code's match a calculation with all the electrons."}, "notes": ["A Bader charge is not an oxidation state: in a salt it's usually smaller, and in an alloy it also counts how the atoms share the space.", "Our own script averages the atoms' charges, and gives any maximum of the density on a bond between two like atoms of a non-metal or metalloid to those atoms.", "The remaining notes are on the crystal's structure and ground state.", "r²SCAN can choose the wrong magnetic order, or give one to a crystal that really has none."], "caution": "The crystal's structure or ground state is in some doubt; see the notes after the results.", "values": {"mean_charges_e": {"Rb": 0.95, "Cl": 1.43, "F": -0.48}, "mean_basin_volumes_Å3": {"Rb": 28.2, "Cl": 12.5, "F": 15.0}}, "structure": {"cell": {"a": 12.028, "b": 6.176, "c": 4.728, "beta": 97.38}, "sites": [["Rb", "2a", 0, 0, 0], ["Cl", "4i", 0.3511, 0, 0.428], ["F", "4i", 0.262, 0, 0.1085], ["F", "4i", 0.4443, 0, 0.7561], ["F", "8j", 0.1397, 0.2124, 0.5783]], "relaxed_in": "r²SCAN", "starting_structure": "a calculated one from the Alexandria database"}, "ground_state": {"method": "r²SCAN", "program": "our DFT code", "energy_above_hull_meV_per_atom": 46, "magnetic_order": "ferromagnetic", "kind_of_order_is_decided_in_this_method": false}, "notes_on_the_results": {"notes": ["The remaining notes are on the crystal's structure and ground state.", "The magnetic order is undecided, since a rougher run with opposed spins, which are slight within the atomic spheres, ended near or below parallel spins and wasn't followed up.", "In r²SCAN, a gap as narrow as this crystal's is often half the real one, or less."]}, "run_times": {"this_property": ["Our DFT code, r²SCAN single point with Bader charges (11 atoms, 216 k-points, spin-polarised): 8 s on 16 vCPUs (AMD EPYC)."]}}